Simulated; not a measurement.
{"fragment": "CO", "formula": "CO", "covered_by": "AlCl*, 10 in the cell, or 9.9 a nm²", "face": "Rh(111)", "about": "Part of a network of reactions for the thermal atomic layer deposition of Rh on itself. The slab was cut from the crystal at rev-vdW-DF2's lattice (a = 3.811 Å), and is 6.6 Å thick, with its lowest 50% of atoms held. In rev-vdW-DF2's tests of this slab with Cl, CO and an adatom, a finer k-mesh than the energies' moved an energy of adsorption by up to 0.01 eV (0.6%), a wider cell (where the site was the same) by 0.04 eV (2.1%), and more held layers by 0.06 eV (3.0%), where the percentages are of those energies' mean size. The clean slab has no moment in rev-vdW-DF2, but r²SCAN+rVV10 has a magnetic state that is 3 meV an atom lower, which isn't used.", "method": "Plane-wave PAW DFT in our DFT code. rev-vdW-DF2 made the structures and vibrations, from starts that learned potentials proposed, and r²SCAN+rVV10, optB88-vdW and RPBE are single points on those structures. optB88-vdW is close kin to rev-vdW-DF2, so their agreement shows little. RPBE has no dispersion, so it binds large fragments too weakly, to the slab and to each other. A star marks what is adsorbed. Energies are electronic, with no zero-point energy unless they say so. PET-MAD ran with D3 dispersion. The slab is Rh64, with its lowest 32 atoms held, in a cell of 1.01 nm² by 27.5 Å, with a dipole correction. Its k-mesh is 2×2 shifted for structures and 3×3 shifted for energies, which are extrapolated from a Gaussian smearing of 0.2 eV. Each energy had a search for lower electronic states. rev-vdW-DF2's also tested for a magnet, and the other methods have spin only where it found one. In a bond or a structure the slab's atoms are marked (s) and the layer's (l), and z is from the slab's highest atom under the layer alone. Atoms count as bonded within 1.22 times the sum of their covalent radii plus 0.1 Å, and hollows of different stacking aren't told apart. Wavenumbers are with the slab held still, so by the reduced mass the stretch of a bond to one of its atoms is too low, by up to about half where that atom is much the lighter. The layer is held still too, so the stretch of a heavy atom's bond to one of its light atoms can be several times too low. The layer's copies are spectators, and whatever the equation names is added to them. Every structure has that same count, which stay whole on the slab but are arranged anew, and its energy is taken against the layer alone, as its own search arranged it, which needn't be the lowest way. What is added can squeeze the spectators into the rest of a small cell, which can cost more than on a wide face at this coverage. Only a metal atom that is added, bare or in a complex, may bond to spectators, and not if one of its ligands is their like. Any other bond to one counts as another species, and so as another step. Whether such a layer would form, or last at a process's temperature, isn't tested here.", "the_layer_alone_in_rev-vdW-DF2": {"copies_by_their_bonds": {"Al to 3 Rh": 9, "Al to 4 Rh": 1}, "contacts_of_bonding_length_between_copies": {"Al–Al": 13, "Al–Cl": 10}}, "known_errors": ["Against 9 binding energies of H, O and small molecules on Ru, Rh and Ir, derived from measurements, the mean absolute error was 0.33 eV (29% of the mean size) in rev-vdW-DF2, 0.49 (43%) in r²SCAN+rVV10, 0.33 (29%) in optB88-vdW and 0.29 (25%) in RPBE. In rev-vdW-DF2, all of them were too strong. RPBE's error is mostly that of NH₃ and two alkanes, which it binds too weakly or not at all. In rev-vdW-DF2, 7 differences between them of over 0.2 eV (0.61 on average) were 25% off, and 100% had the right sign. So rev-vdW-DF2 missed our pass mark (0.2 eV and 25%, with differences under 50% off and 85% right in sign). Trends between faces are barely tested. No measured case had a halogen, a precursor or a large ligand, or was on Mo or a compound.", "That check is of clean faces. Among spectators only two values were checked, water's binding among O on Ru and CO's barrier to burning among O on Rh (with 0.44 of a layer, against the measured 0.5), and the mean absolute error was 0.18 eV (20% of the mean size) in rev-vdW-DF2, 0.33 (37%) in r²SCAN+rVV10, 0.18 (21%) in optB88-vdW and 0.27 (30%) in RPBE. These are too few for a pass.", "A lower arrangement may exist. A fragment that is no step's reactant has seldom had such a start.", "Of 161 random states and tops on covered faces, a search twice as long from another seed found one lower by over 0.1 eV for 29 (18%), by 1.12 eV at most, and only a higher one for 25. It found one for 1 of the 2 that had none.", "In 14 random cases with no spin in the narrower cells, VASP's r²SCAN+rVV10 gave the saddles' heights over their two ends within 0.008 eV of this program's on average (1.0% of their mean size), and 0.04 eV at worst."], "search": "The learned potential PET-MAD relaxed 72 starts, and then 32 changes to the lowest. Some were set aside, as it bonded to a spectator (29 starts); a spectator broke up (12 starts); a spectator rose out of contact with the slab (3 starts). Another learned potential relaxed the lowest again. DFT relaxed 3 of the proposed structures.", "reaction": "CO(g) → CO*", "its_energy_eV": {"covered": {"rev-vdW-DF2": -0.47, "r²SCAN+rVV10": -0.68, "optB88-vdW": -0.27, "RPBE": 0.47, "range": "1.15 eV, 243% of their mean size (0.41 eV without RPBE)", "signs": "differ, but only by RPBE's"}, "clean": {"rev-vdW-DF2": -2.1, "r²SCAN+rVV10": -2.3, "optB88-vdW": -2.0, "RPBE": -1.58}}, "rise_from_the_clean_face_eV": {"rev-vdW-DF2": 1.63, "r²SCAN+rVV10": 1.62, "optB88-vdW": 1.73, "RPBE": 2.06, "range": "0.44 eV, 25% of their mean size (0.11 eV without RPBE)", "signs": "agree"}, "in_rev-vdW-DF2": {"bonded": "C to 3 Rh", "bonded_on_the_clean_face": "C to 3 Rh", "bonds_to_the_slab_Å": {"C1–Rh(s)": [2.02, 2.09, 2.09]}, "own_bonds_Å": {"C1–O2": 1.21}, "bader_charge_e": -0.49, "bader_charges_e": {"C1": 0.64, "O2": -1.13}, "work_function_eV": {"the_layer_alone": 5.01, "with_it": 5.1}, "wavenumbers_cm-1": "175 212 326 357 405 1607", "to_the_nearest_spectators_Å": ["C1–Al(l) 2.77", "C1–Al(l) 2.90", "O2–Cl(l) 2.98"], "structure_Å": "C1 0.00 0.00 1.12; O2 -0.03 0.03 2.33; Rh(s) 1.39 0.74 -0.25; Rh(s) 0.07 -1.60 -0.22; Rh(s) -1.24 0.70 -0.31; Al(l) 2.72 0.00 1.66; Al(l) -2.47 1.44 1.61; Cl(l) -2.43 -1.50 3.22"}, "doubts": ["Some of these results are doubtful; see the notes after them."], "notes_on_the_results": {"doubts": ["In rev-vdW-DF2 1 of 3 starts of CO* didn't stay as they were. The lowest of those bonded to a spectator, or changed or pushed off one, 0.44 eV below the given state, which may be short-lived."]}, "run_times": ["a search for a fragment's layers with the learned potential PET-MAD (96 atoms): 2,758 s on 16 vCPUs (AMD EPYC).", "anneals by molecular dynamics, and relaxations with a learned potential, and not DFT (84 atoms): 102 s on one shared H100.", "relaxations with a learned potential, and not DFT, 2 runs (84 to 86 atoms): 2 to 3 s each on one shared H100.", "rev-vdW-DF2 relaxation of a slab in our DFT code, 8 runs (84 to 86 atoms): 61 to 288 s each on 16 vCPUs (AMD EPYC, Intel Xeon).", "rev-vdW-DF2 single point on a slab in our DFT code, with a search for lower electronic states, 4 runs (84 to 86 atoms): 20 to 1,032 s each on 16 vCPUs (AMD EPYC, Intel Xeon).", "a search for a fragment's poses with the learned potential PET-MAD (66 atoms): 106 s on 16 vCPUs (AMD EPYC).", "a search for a fragment's poses among spectators with the learned potential PET-MAD (86 atoms): 540 s on 16 vCPUs (Intel Xeon).", "r²SCAN+rVV10 single point on a slab in our DFT code, with a search for lower electronic states, 2 runs (84 to 86 atoms): 254 to 363 s each on 16 vCPUs (Intel Xeon).", "optB88-vdW single point on a slab in our DFT code, with a search for lower electronic states, 2 runs (84 to 86 atoms): 59 to 62 s each on 16 vCPUs (AMD EPYC).", "RPBE single point on a slab in our DFT code, with a search for lower electronic states, 2 runs (84 to 86 atoms): 50 to 112 s each on 16 vCPUs (AMD EPYC).", "rev-vdW-DF2 force constants of an adsorbate by finite differences in our DFT code (86 atoms): 550 s on 16 vCPUs (Intel Xeon)."]}